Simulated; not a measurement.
{"formula": "Sc2S3", "space_group": "P-1", "property": "point defect", "of": {"defect": "Mg on Sc's site", "site": ["Sc", "2i", 0.3349, 0.7474, 0.7531]}, "method": {"name": "DD-RSH-CAM supercell at one k-point, with the atoms held where r²SCAN left them after a search in PBEsol, and corrected for its size", "program": "VASP 6.6.1, with our DFT code for the band gap and the permittivities, and pydefect 0.10.1 for the correction", "known_error": "Four deep acceptors' levels were 0.4 to 1.2 eV deeper than measured."}, "notes": ["Only the nearest neighbours are listed, so longer bonds may be left out.", "The remaining notes are on the crystal's structure and ground state.", "The gap in r²SCAN is typically 20 to 30% too narrow, by our tests."], "caution": "Some of these results are doubtful; see the notes after them.", "structure": {"cell": {"a": 6.41, "b": 6.409, "c": 12.266, "alpha": 79.98, "beta": 85.02, "gamma": 60.04}, "sites": [["Sc", "1a", 0, 0, 0], ["Sc", "1g", 0, 0.5, 0.5], ["Sc", "2i", 0.3324, 0.3327, 0], ["Sc", "2i", 0.3329, 0.8409, 0.4778], ["Sc", "2i", 0.3349, 0.7474, 0.7531], ["S", "2i", 0.0086, 0.7069, 0.8806], ["S", "2i", 0.0258, 0.1134, 0.6186], ["S", "2i", 0.3214, 0.4858, 0.6185], ["S", "2i", 0.3335, 0.0309, 0.8806], ["S", "2i", 0.343, 0.6171, 0.1213], ["S", "2i", 0.3467, 0.218, 0.3815]], "relaxed_in": "r²SCAN", "starting_structure": "a guess, made by putting other elements into another crystal's structure, and relaxing or resizing it with learned potentials"}, "values": {"host_band_gap_eV": 2.64, "stable_charges": [2, -1], "further_charges_may_be_stable": true, "transition_levels": [{"charges": "+2/-1", "above_valence_band_eV": 0.1, "below_conduction_band_eV": 2.54}]}, "ground_state": {"method": "r²SCAN", "program": "our DFT code", "energy_above_hull_meV_per_atom": 12, "magnetic_order": "none"}, "notes_on_the_results": {"notes": ["Charges from +3 to −1 were calculated, in a supercell of 60 atoms whose images lie 11.1 Å apart. There, at one mean-value k-point, away from Γ, VASP relaxed 17 defect structures with PBEsol, and then, with r²SCAN, the best at each charge that the defect held. A relaxation stops, often at its first step in the second functional, once it is predicted to gain under 4 meV more in the first or 8 meV in the second, and that gain is counted. One that runs out of steps may have up to 50 meV left. The size correction (after Kumagai and Oba) uses a static permittivity of 19 to 20 by axis. Of three sites it is on the one that is lowest at a charge of −1, by 0.20 and 0.29 eV in PBEsol. Its other charges were started only there, and on another site its levels may differ. Of the five sites that Sc has, only three were calculated.", "VASP then ran DD-RSH-CAM on five of the defect's structures and on the perfect cell, with the atoms held. Those are the states that were stable in r²SCAN or might become so, and the hybrid hasn't tested any other charge. The valence-band top is the perfect cell's highest level, moved by r²SCAN's step from its k-point to the true top, and the gap of 2.6 eV is DD-RSH-CAM's by our DFT code. DD-RSH-CAM's share of exact exchange falls from 100% at short range to 14% at long range, which is the inverse of the crystal's electronic permittivity, and is half way between at 0.4 Å.", "As the Fermi level rises through the gap, the defect's charge goes from +2 to −1. (+2/−1) lies 0.10 eV above the valence-band top and 2.54 eV below the conduction-band bottom. It takes more than one electron at once, but there the charge +1 lies 0.02 eV higher and 0 lies 0.07 eV higher by a hydrogen-like estimate, so near that a negative U isn't shown.", "Counting from the valence-band top, the study from r²SCAN's energies, in HSE06's gap of 2.2 eV, has (0/−1) shallow, about 0.023 eV from the valence-band top by a hydrogen-like model.", "At a charge of −1, it has 6 S at 2.59 to 2.64 Å, where Sc had 6 S at 2.56 to 2.59 Å. At a charge of +2, with one unpaired electron and 60% of the atoms' spin on two S, it has 6 S at 2.43 to 2.65 Å, where Sc had 6 S at 2.56 to 2.59 Å, and lies 0.4 Å off the site, and 2 S atoms have moved 0.9 Å off their sites, and two S have formed a bond of 2.05 Å.", "In DD-RSH-CAM some of the charge is in a band at a charge of 0, so that state is left out.", "At a charge of +2, DD-RSH-CAM leaves a force of 1.0 eV/Å, net of any in the perfect cell, on an atom, so that state might gain up to some tenths of an eV by relaxing.", "That near the valence-band top, and at so high a charge, (+2/−1) may not lie in the gap at all, given the error of the correction for the cell's size.", "These further numbers aren't settled. A state at a charge of 0 isn't counted, since some of the charge is in a band. If it is counted, then by DD-RSH-CAM's own states, at +3, +2, +1, 0 and −1, (+2/0) lies 0.03 eV above the valence-band top, and (0/−1) lies 0.23 eV above the valence-band top. The energy of so spread a hole depends on the cell. At its one k-point, the perfect crystal's highest filled level lies 0.19 eV below the valence-band top, and the hole gains up to 0.24 eV by exchange with itself.", "A charge of 0 came out stable in r²SCAN, and here its energy is only an estimate, so the level that skips it may be false.", "The remaining notes are on the crystal's structure and ground state.", "The crystal lies 12 meV per atom above another structure of this formula, one from the Materials Project in space group Fddd."]}, "run_times": {"this_property": ["Our DFT code, r²SCAN DFPT permittivity and Born charges with their ground state (20 atoms, 40 k-points, further k-points of its own for the field's response): 47 s on 16 vCPUs (AMD EPYC).", "Our DFT code, RPA@r²SCAN dielectric matrix at one q-point with its ground state (20 atoms, 4 k-points, 1,793 empty bands, 150 eV screening cutoff): 1.9 min on 16 vCPUs (AMD EPYC).", "Our DFT code, DD-RSH-CAM single point (20 atoms, 30 k-points): 3.0 min on 32 vCPUs (AMD EPYC).", "Our DFT code, DD-RSH-CAM's screened stand-in single point with band energies (20 atoms, 30 k-points, bands at 5 k-points): 4.1 min on 32 vCPUs (AMD EPYC).", "Our DFT code, r²SCAN single point (20 atoms, 24 k-points): 12 s on 4 vCPUs (AMD EPYC).", "Our DFT code, HSE06 single point with band energies (20 atoms, 30 k-points, bands at 5 k-points): 3.9 min on 32 vCPUs (AMD EPYC).", "Our DFT code, r²SCAN single point with band energies (20 atoms, 60 k-points, bands at 4 k-points): 14 s on 16 vCPUs (AMD EPYC).", "Our DFT code, r²SCAN DFPT Γ-point phonons, permittivity and Born charges with their ground state (20 atoms, 40 k-points, further k-points of its own for the field's response): 1.8 min on 16 vCPUs (AMD EPYC).", "pydefect, finite-size charge corrections, 29 runs: 2 to 4 s each on 4 vCPUs, summing to 69 s.", "Its runs, timed or not, include those on the perfect crystal, and the semilocal search for the defect's structures."]}}